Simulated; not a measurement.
{"series": "Ions by the loss of dmp from Zn(dmp)X, in the gas", "what_changes": "the ligand X", "about": "These values are gathered from the members' own records, and the series may have further members that aren't given here. A pair of members is compared in the methods that have both. The methods disagree on it if two put it in opposite orders, each by more than any stated margin, and it's otherwise too close to tell if one is within that margin. Signs are counted likewise. A percentage is null where the mean size is within the margin. Agreement between methods doesn't show that they're right.", "quantities": [{"quantity": "the threshold at 0 K of dissociative attachment, with the electron on what is lost, in eV", "methods_and_checks": ["A threshold is the least energy that an electron has to bring for the parts at rest, with no barrier or resonance calculated, and a negative one means that the step gives out energy. Single points in PySCF, in a triple-zeta basis with diffuse functions (quadruple zeta for CCSD(T)), on ωB97X-D3(BJ) structures, with a shared spin–orbit shift and, unless the value is vertical, zero-point energy. A member may never have been made. Each ion has the lowest form that any start reached. Other isomers weren't searched for, and may lie lower. Thresholds of attachment aren't checked against measurements."], "members": [{"member": "e⁻ + ZnMe(dmp) → ZnMe + dmp⁻ (X = Me)", "ωB97M-V": 3.31, "PBE0-D3(BJ)": 3.29, "r²SCAN-D4": 3.24, "B2GP-PLYP-D3(BJ)": 3.37}, {"member": "e⁻ + ZnCl(dmp) → ZnCl + dmp⁻ (X = Cl)", "ωB97M-V": 3.56, "PBE0-D3(BJ)": 3.56, "r²SCAN-D4": 3.51, "B2GP-PLYP-D3(BJ)": 3.64}, {"member": "e⁻ + Zn(dmp)2 → Zn(dmp) + dmp⁻ (X = dmp, 3-dimethylaminopropyl)", "ωB97M-V": 3.35, "PBE0-D3(BJ)": 3.3, "r²SCAN-D4": 3.21, "B2GP-PLYP-D3(BJ)": 3.38}], "agreement": {"margin": 0.05, "all methods": {"on_each_member's_sign": {"agree": 3, "disagree": 0}, "on_each_pair's_order": {"agree": 2, "disagree": 0, "too_close_to_tell": 1}}, "PBE0-D3(BJ) against ωB97M-V": {"on_each_member's_sign": {"agree": 3, "disagree": 0}, "on_each_pair's_order": {"agree": 2, "disagree": 0, "too_close_to_tell": 1}, "mean_difference": -0.0233, "mean_absolute_difference_as_percent_of_the_mean_size": 0.7, "mean_absolute_difference_in_changes_between_members_as_percent_of_their_mean_size": 20.0}, "r²SCAN-D4 against ωB97M-V": {"on_each_member's_sign": {"agree": 3, "disagree": 0}, "on_each_pair's_order": {"agree": 2, "disagree": 0, "too_close_to_tell": 1}, "mean_difference": -0.0867, "mean_absolute_difference_as_percent_of_the_mean_size": 2.5, "mean_absolute_difference_in_changes_between_members_as_percent_of_their_mean_size": 36.0}, "B2GP-PLYP-D3(BJ) against ωB97M-V": {"on_each_member's_sign": {"agree": 3, "disagree": 0}, "on_each_pair's_order": {"agree": 2, "disagree": 0, "too_close_to_tell": 1}, "mean_difference": 0.0567, "mean_absolute_difference_as_percent_of_the_mean_size": 1.7, "mean_absolute_difference_in_changes_between_members_as_percent_of_their_mean_size": 20.0}}}, {"quantity": "the threshold at 0 K of dissociative ionisation, in eV", "methods_and_checks": ["A threshold is the least energy that an electron has to bring for the parts at rest, with no barrier or resonance calculated, and a negative one means that the step gives out energy. Single points in PySCF, in a triple-zeta basis with diffuse functions (quadruple zeta for CCSD(T)), on ωB97X-D3(BJ) structures, with a shared spin–orbit shift and, unless the value is vertical, zero-point energy. A member may never have been made. Each ion has the lowest form that any start reached. Other isomers weren't searched for, and may lie lower. The check that follows covers only the members that are marked as within it. On 16 measured thresholds of dissociative ionisation (of halomethanes, three hydrides and three carbonyls), ωB97M-V is off by a mean of 0.25 eV (2.1%), which passes the limit of 3% that was set beforehand, as do its trends."], "members": [{"member": "e⁻ + ZnMe(dmp) → ZnMe⁺ + dmp + 2 e⁻ (X = Me)", "ωB97M-V": 10.6, "PBE0-D3(BJ)": 10.48, "r²SCAN-D4": 10.56, "B2GP-PLYP-D3(BJ)": 10.55}, {"member": "e⁻ + ZnCl(dmp) → ZnCl⁺ + dmp + 2 e⁻ (X = Cl)", "ωB97M-V": 12.47, "PBE0-D3(BJ)": 12.41, "r²SCAN-D4": 12.52, "B2GP-PLYP-D3(BJ)": 12.5}, {"member": "e⁻ + Zn(dmp)2 → Zn(dmp)⁺ + dmp + 2 e⁻ (X = dmp, 3-dimethylaminopropyl)", "ωB97M-V": 9.02, "PBE0-D3(BJ)": 8.84, "r²SCAN-D4": 8.82, "B2GP-PLYP-D3(BJ)": 8.91}], "agreement": {"margin": 0.05, "all methods": {"on_each_member's_sign": {"agree": 3, "disagree": 0}, "on_each_pair's_order": {"agree": 3, "disagree": 0}}, "PBE0-D3(BJ) against ωB97M-V": {"on_each_member's_sign": {"agree": 3, "disagree": 0}, "on_each_pair's_order": {"agree": 3, "disagree": 0}, "mean_difference": -0.12, "mean_absolute_difference_as_percent_of_the_mean_size": 1.1, "mean_absolute_difference_in_changes_between_members_as_percent_of_their_mean_size": 3.5}, "r²SCAN-D4 against ωB97M-V": {"on_each_member's_sign": {"agree": 3, "disagree": 0}, "on_each_pair's_order": {"agree": 3, "disagree": 0}, "mean_difference": -0.0633, "mean_absolute_difference_as_percent_of_the_mean_size": 0.9, "mean_absolute_difference_in_changes_between_members_as_percent_of_their_mean_size": 7.2}, "B2GP-PLYP-D3(BJ) against ωB97M-V": {"on_each_member's_sign": {"agree": 3, "disagree": 0}, "on_each_pair's_order": {"agree": 3, "disagree": 0}, "mean_difference": -0.0433, "mean_absolute_difference_as_percent_of_the_mean_size": 0.6, "mean_absolute_difference_in_changes_between_members_as_percent_of_their_mean_size": 4.1}}}, {"quantity": "the threshold at 0 K of dissociative attachment, with the electron on what remains, in eV", "methods_and_checks": ["A threshold is the least energy that an electron has to bring for the parts at rest, with no barrier or resonance calculated, and a negative one means that the step gives out energy. Single points in PySCF, in a triple-zeta basis with diffuse functions (quadruple zeta for CCSD(T)), on ωB97X-D3(BJ) structures, with a shared spin–orbit shift and, unless the value is vertical, zero-point energy. A member may never have been made. Each ion has the lowest form that any start reached. Other isomers weren't searched for, and may lie lower. Thresholds of attachment aren't checked against measurements."], "members": [{"member": "e⁻ + ZnMe(dmp) → ZnMe⁻ + dmp (X = Me)", "ωB97M-V": 2.53, "PBE0-D3(BJ)": 2.43, "r²SCAN-D4": 2.39, "B2GP-PLYP-D3(BJ)": 2.55}, {"member": "e⁻ + ZnCl(dmp) → ZnCl⁻ + dmp (X = Cl)", "ωB97M-V": 1.44, "PBE0-D3(BJ)": 1.38, "r²SCAN-D4": 1.34, "B2GP-PLYP-D3(BJ)": 1.48}, {"member": "e⁻ + Zn(dmp)2 → Zn(dmp)⁻ (rearranged) + dmp (X = dmp, 3-dimethylaminopropyl)", "note": "Zn(dmp)⁻ has 1 stretched or broken Zn–N bond (4.83 Å). So this value isn't comparable with an intact ion's.", "ωB97M-V": 2.85, "PBE0-D3(BJ)": 2.71, "r²SCAN-D4": 2.66, "B2GP-PLYP-D3(BJ)": 2.86}], "agreement": {"margin": 0.05, "all methods": {"on_each_member's_sign": {"agree": 3, "disagree": 0}, "on_each_pair's_order": {"agree": 3, "disagree": 0}}, "PBE0-D3(BJ) against ωB97M-V": {"on_each_member's_sign": {"agree": 3, "disagree": 0}, "on_each_pair's_order": {"agree": 3, "disagree": 0}, "mean_difference": -0.1, "mean_absolute_difference_as_percent_of_the_mean_size": 4.4, "mean_absolute_difference_in_changes_between_members_as_percent_of_their_mean_size": 5.7}, "r²SCAN-D4 against ωB97M-V": {"on_each_member's_sign": {"agree": 3, "disagree": 0}, "on_each_pair's_order": {"agree": 3, "disagree": 0}, "mean_difference": -0.143, "mean_absolute_difference_as_percent_of_the_mean_size": 6.3, "mean_absolute_difference_in_changes_between_members_as_percent_of_their_mean_size": 6.4}, "B2GP-PLYP-D3(BJ) against ωB97M-V": {"on_each_member's_sign": {"agree": 3, "disagree": 0}, "on_each_pair's_order": {"agree": 3, "disagree": 0}, "mean_difference": 0.0233, "mean_absolute_difference_as_percent_of_the_mean_size": 1.0, "mean_absolute_difference_in_changes_between_members_as_percent_of_their_mean_size": 2.1}}}]}